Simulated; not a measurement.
{"formula": "Au3F8", "space_group": "P2_1/c", "property": "lattice thermal conductivity", "of": {"temperature_K": 300}, "method": {"name": "the phonons' Boltzmann equation with three-phonon, four-phonon and isotope scattering but none by spins, and wave-like tunnelling between branches, on forces from r²SCAN+rVV10", "program": "The DFT code, phono3py 4.13 and FourPhonon 1.3, with our own scripts for the force constants", "known_error": "In our test of r²SCAN+rVV10 near 300 K on 14 crystals of layers or chains, and none of molecules, it was typically a factor of 1.4 from the measured value, and mostly too high. None of those was a metal or a magnet, or held hydrogen."}, "notes": ["Those differ slightly, which adds to the error of any difference between the runs, and can by itself fail a check.", "The conductivity is a mean over directions, for the perfect lattice as it is at 0 K, whether or not that survives to this temperature.", "The force constants were fitted to the forces in 70 randomly displaced supercells, with Born charges found by perturbation theory with PBEsol+U, on the crystal as relaxed in that, with a U of 2.5 eV on Au.", "Across weak bonds the value is the least sure: in three layered crystals, other random supercells moved it by 11 to 24%, and the ratio of the best direction to the worst by up to 37%.", "The forces are those of the ferromagnetic state that was calculated, at 0 K. Heat that the spins carry is left out, and so is their scattering of phonons. That scattering would lower the lattice's part, above all where the spins are disordered. In our test at 300 K, MnF₂, MnO and MnTe, and NiO and Fe₂O₃ with a U, came out at 0.7 to 1.4 times their measured conductivities, but Cr₂O₃ at 3.4 times.", "The strongest bonds set the cubic forces' share, which says little of a loosely held atom.", "The carriers' medians are weighted by the heat that each mode carries, and that of the free path needn't be the product of the other two. These medians follow whichever modes still carry the heat, so more scattering can raise them.", "The carriers' speed along a direction is only its part that way, and the figures that name no direction are of the mean.", "Branches are counted from the lowest at each wavevector.", "The phonons' mesh has 315 wavevectors, and a listed mode's share of the heat is that of all its equivalent wavevectors together. The modes nearest Γ also stand for the longer waves that the mesh misses, so their shares, and those of the lowest frequencies, depend on the mesh.", "Tunnelling between branches is in the conductivity, and is left out of the shares of the heat and of the medians.", "The grains' walls are taken to scatter every phonon. The values by axis within one grain have the bulk crystal's tunnelling.", "An element's sites are numbered in the order in which the structure lists them.", "The heat capacity and the diffusivity too are the vibrations' alone.", "Wavevectors q are in the reciprocal axes of the conventional cell.", "The values leave out spin–orbit coupling.", "The remaining notes are on the crystal's structure and ground state.", "Without a U, the gap in r²SCAN+rVV10 of a compound with moments on an open d shell can be several times too narrow.", "r²SCAN+rVV10 can choose the wrong magnetic order, or give one to a crystal that really has none."], "caution": "The crystal's structure or ground state is in some doubt; see the notes after the results.", "values": {"conductivity_W_per_m_K": 1.5, "conductivity_by_axis_W_per_m_K": {"a": 1.0, "b": 2.1, "c": 1.4}, "principal_conductivities_W_per_m_K": [0.99, 1.5, 2.1], "isotopically_pure_conductivity_W_per_m_K": 1.5, "conductivity_in_100_nm_grains_W_per_m_K": 1.3, "conductivity_by_axis_within_one_100_nm_grain_W_per_m_K": {"a": 0.86, "b": 1.8, "c": 1.2}, "frequency_below_which_heat_is_carried_in_100_nm_grains_cm-1": {"50%": 34, "90%": 122}, "percent_of_heat_by_the_lowest_three_branches_in_100_nm_grains": 60, "lattice_thermal_diffusivity_mm2_per_s": 0.61, "isochoric_heat_capacity_MJ_per_m3_K": 2.5, "heat_carriers": {"median_free_path_nm": 14, "median_speed_km_per_s": 1.3, "median_lifetime_ps": 8.9, "percent_of_heat_capacity_that_carries_half_the_heat": 1.4}, "heat_carriers_along_the_best_direction": {"median_speed_km_per_s": 1.2, "median_lifetime_ps": 8.4, "percent_of_heat_capacity_that_carries_half_the_heat": 0.94}, "heat_carriers_along_the_worst_direction": {"median_speed_km_per_s": 0.9, "median_lifetime_ps": 9.8, "percent_of_heat_capacity_that_carries_half_the_heat": 0.64}, "frequency_below_which_heat_is_carried_cm-1": {"50%": 31, "90%": 88}, "percent_of_heat_by_frequency_cm-1": {"0 to 20": 26, "20 to 40": 40, "40 to 60": 18, "60 to 80": 4, "80 to 100": 2, "100 to 120": 1, "120 to 140": 2, "140 to 160": 1, "160 to 180": 1, "over 180": 5}, "percent_of_heat_by_branch": {"1": 23, "2": 24, "3": 19, "4": 6, "5": 7, "6": 3, "7 to 66": 18}, "modes_that_carry_the_most_heat": [{"branch": 3, "at": "q = (0, 1/5, 0)", "equivalent_wavevectors": 2, "frequency_cm-1": 19, "speed_km_per_s": 2.8, "lifetime_ps": 30, "percent_of_heat": 2.3}, {"branch": 2, "at": "q = (0, 1/5, 0)", "equivalent_wavevectors": 2, "frequency_cm-1": 11, "speed_km_per_s": 1.7, "lifetime_ps": 72, "percent_of_heat": 2.1}, {"branch": 3, "at": "q = (1/9, 1/5, −5/63)", "equivalent_wavevectors": 4, "frequency_cm-1": 24, "speed_km_per_s": 2.5, "lifetime_ps": 16, "percent_of_heat": 2.0}, {"branch": 1, "at": "q = (0, 0, 1/7)", "equivalent_wavevectors": 2, "frequency_cm-1": 12, "speed_km_per_s": 1.6, "lifetime_ps": 45, "percent_of_heat": 1.6}, {"branch": 2, "at": "q = (0, 0, 1/7)", "equivalent_wavevectors": 2, "frequency_cm-1": 14, "speed_km_per_s": 1.7, "lifetime_ps": 38, "percent_of_heat": 1.5}, {"branch": 3, "at": "q = (0, 1/5, 1/7)", "equivalent_wavevectors": 4, "frequency_cm-1": 27, "speed_km_per_s": 2.3, "lifetime_ps": 13, "percent_of_heat": 1.5}, {"branch": 3, "at": "q = (0, 0, 1/7)", "equivalent_wavevectors": 2, "frequency_cm-1": 18, "speed_km_per_s": 2.2, "lifetime_ps": 20, "percent_of_heat": 1.4}, {"branch": 3, "at": "q = (1/9, 0, −5/63)", "equivalent_wavevectors": 2, "frequency_cm-1": 16, "speed_km_per_s": 2.1, "lifetime_ps": 24, "percent_of_heat": 1.4}], "heat_capacity_weighted_anharmonic_linewidth_percent_of_frequency": 3.4, "cubic_forces_at_classical_thermal_displacements_percent_of_harmonic": 18, "four_phonon_percent_of_heat_carrying_phonons_scattering": 15, "tunnelling_percent_of_conductivity": 16}, "structure": {"cell": {"a": 5.117, "b": 10.645, "c": 7.63, "beta": 132.19}, "sites": [["Au", "2a", 0, 0, 0], ["Au", "4e", 0.1346, 0.1805, 0.4523], ["F", "4e", 0.0545, 0.6553, 0.7052], ["F", "4e", 0.1832, 0.5976, 0.3599], ["F", "4e", 0.3384, 0.0223, 0.6067], ["F", "4e", 0.4178, 0.2306, 0.2468]], "relaxed_in": "r²SCAN+rVV10", "starting_structure": "a measured one from the Crystallography Open Database"}, "ground_state": {"method": "r²SCAN+rVV10", "program": "dft", "energy_above_hull_meV_per_atom": 0, "magnetic_order": "ferromagnetic", "kind_of_order_is_decided_in_this_method": false}, "notes_on_the_results": {"notes": ["The direction of the lowest principal value lies 18° from a.", "The conductivity would be 17% higher without four-phonon scattering, and unchanged in the relaxation-time approximation.", "Our own correction for the longest sound waves, which phono3py's mesh samples poorly, gives 10% of the conductivity.", "Tunnelling isn't calculated again for the mean values without four-phonon scattering, with one isotope of each element and in grains, but is held at 0.24 W/(m K).", "By the fitted force constants, the lowest optical mode at Γ is 39 cm⁻¹, with 72% of its kinetic energy on Au (72% on Au2) and 28% on F (12% on F1 and 11% on F4); and the lowest mode of the waves that double the cell, at q = (0, 1/2, 0), is 20 cm⁻¹, with 78% of its kinetic energy on Au (53% on Au2 and 25% on Au1) and 22% on F. Under 40 cm⁻¹ the fit can be off by tens of cm⁻¹, and can hide a weak instability.", "A separate calculation of its harmonic spectrum, by frozen waves, found no imaginary mode at its own wavevectors.", "The remaining notes are on the crystal's structure and ground state.", "The magnetic order is undecided, since the lowest states are too close to rank with confidence.", "The gap depends on the order: in r²SCAN+rVV10 and on the same k-points, another state, with opposed spins and no net moment, has a gap that is 0.07 eV wider."]}, "run_times": {"this_property": ["Drawing of randomly displaced supercells: 2 s on 4 vCPUs (Intel Xeon).", "r²SCAN+rVV10 single point, 65 runs (spin-polarised): from 40 s (66 atoms, 8 k-points) to 2.5 min (110 atoms, 12 k-points) on 16 vCPUs (AMD EPYC), summing to 83 min.", "r²SCAN+rVV10 single point, 9 runs (spin-polarised): from 2.5 min (66 atoms, 12 k-points) to 9.0 min (110 atoms, 8 k-points) on 16 vCPUs (AMD EPYC), summing to 48 min.", "PBEsol+U single point, 4 runs (22 atoms, spin-polarised): from 9 s (16 k-points, light settings) to 19 s (36 k-points) on 4 vCPUs (AMD EPYC), summing to 56 s.", "PBEsol+U search for the lowest filling of the orbitals, 2 runs (22 atoms, 8 k-points, spin-polarised, light settings): 8 to 54 s each on 4 vCPUs (AMD EPYC).", "PBEsol+U relaxation, 3 runs (22 atoms, spin-polarised): from 12 s (36 k-points, 2 steps) to 51 s (36 k-points, 17 steps) on 16 vCPUs (AMD EPYC), summing to 90 s.", "PBEsol+U single point with band energies, 2 runs (22 atoms, 128 k-points, spin-polarised): 22 s (bands at 37 k-points) and 39 s (bands at 100 k-points) on 16 vCPUs (AMD EPYC).", "PBEsol+U DFPT permittivity and Born charges with their ground state (22 atoms, 48 k-points, 192-point k-mesh for the field's response in a reduced basis, spin-polarised): 6.1 min on 16 vCPUs (AMD EPYC).", "phono3py and FourPhonon, phonon Boltzmann transport with three-phonon scattering and randomly sampled four-phonon processes, after a fit of force constants to given forces (22 atoms, 315 three-phonon q-points): 7.0 min on 16 vCPUs (Intel Xeon).", "Together these used 39 vCPU-hours."]}}